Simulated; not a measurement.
{"material": "amorphous SiO₂/largely crystalline HfO₂ with an oxide layer of 75% U and 25% Yb", "family": "dipole layers between amorphous silica and largely crystalline hafnia", "design": {"dopant": "U", "codopant": "Yb", "share": 25}, "added_cations_1e14_per_cm2": {"U": 5.44, "Yb": 1.81}, "method": "Learned potentials made this structure. NEP89 quenched the two films, and PET-MAD relaxed them, and then, with every mass set to 25 u, melted the middle of the stack at 5000 K, held it at 3200 K for 4.5 ps, cooled it to 1400 K in 9 ps and then to 100 K, and relaxed it. r²SCAN in VASP at 420 eV (PAW, Γ point, dipole correction) then relaxed it for up to 12 steps, towards 0.12 eV/Å. Atoms tagged 0 stayed where the potentials put them, and those tagged 2 moved as one body. A threshold shift is the vacuum step of a blank, which is the same stack with a layer of HfO₂, less this stack's. The learned potential is poor for open 4f shells, so it melted Lu in place of Yb, and only the DFT relaxation tells the two apart. There Yb is trivalent, with its 4f electrons held in the core, so their levels are left out of the gap. Our DFT code has no PAW file of Eu, Gd or Yb with 4f in the core, so VASP calculated these cells. The undoped ones are our DFT code's.", "check_against_measurements": "This method missed its check: for six elements, differences between mean shifts were 0.32 V off, where 0.25 was allowed and predicting no change gives 0.44. That supports a large change's direction, and not its size. The other quantities are unchecked. No measured shift was compared for U. No measured shift was compared for Yb.", "limits": "There is no silicon channel, gate metal or fixed charge, and the layer was put at the interface by hand. The potentials have no explicit long-range electrostatics. PET-MAD's energies favour large dipoles more than r²SCAN's do, so it probably exaggerates differences between layers. The slab's free faces can set its gap. The melt's height is fixed by an assumed volume for each oxide, which the added thickness mostly repeats.", "note": "This is one small glass. Its step scatters from glass to glass by 0.6 to 1.2 V, depending on the layer, so only the mean of many is a prediction. A state's shares are of its weight inside VASP's PAW spheres, and another division would give other shares.", "zero_of_the_shifts": "The blank only adds HfO₂ to HfO₂, which should shift nothing, yet its vacuum step lies 0.26 ± 0.05 V from that of the stack with no layer, for an unknown cause. So the zero of these shifts is unsure by about that much, and those from the blank were mostly more negative than the measured ones. This layer's mean shift is negative from the blank and positive from the stack with no layer, so the calculation doesn't show which way it moves a threshold.", "threshold_shift_of_all_cells_V": {"mean": -0.079, "standard_error": 0.065, "cells": 127, "mean_from_the_stack_with_no_layer": 0.186}, "r2SCAN": {"vacuum_step_hafnia_less_silica_eV": -1.107, "slab_gap_eV": 1.765, "highest_filled_state_shares": {"Si": 0.0, "O": 0.92, "Hf": 0.07, "U": 0.01, "Yb": 0.0}, "lowest_empty_state_shares": {"Si": 0.0, "O": 0.03, "Hf": 0.0, "U": 0.97, "Yb": 0.0}, "threshold_shift_V": -0.914, "largest_force_left_eV_per_angstrom": 0.138, "dopants": {"U": {"effective_coordination_number": 3.93, "oxygen_bond_angstrom": 1.977, "share_of_its_oxygens_on_Si": 0.04, "share_of_its_oxygens_on_Hf": 0.58}, "Yb": {"effective_coordination_number": 5.09, "oxygen_bond_angstrom": 2.203, "share_of_its_oxygens_on_Si": 0.5, "share_of_its_oxygens_on_Hf": 0.1}}, "Si_O_Si_bridges": 41, "oxygens_on_one_Si": 14, "O_O_bonds": 0}, "structure_from_the_learned_potentials": {"cell_angstrom": [10.5, 10.5, 30.0], "elements": "Si O O Si O O Si O O O O O O O O O O O Si Si O Si O O O O Si Si O O Si O O Si Si O Si O Si Si O O O O Si Si O O O O O O O Si Si O O O Si Si Si O O Si O O O Si O O O Si O Hf Hf O Hf O O O Hf O O Hf O O O O O O Hf Hf Hf O O O O Hf O Hf Hf O O Hf Hf O O Hf O Hf Hf O Hf O Hf O Hf O O O O O Hf O O Hf O O O Hf O O O O O O O O O O O Hf O Hf U U O U O O O O U O Yb Yb O U O O O O O O U O O O O O O O O", "tags": "11011001011100100110111101100100010001010000011110010010001101101000101011122212211221222112121122221112122112222112111122112212112121122122111211111111111111111111111111111", "positions_angstrom": [[3.883, 9.743, 11.485], [3.256, 6.914, 9.6], [6.627, 9.704, 5.346], [8.889, 4.006, 11.218], [8.906, 7.115, 9.624], [6.718, 4.893, 7.54], [4.509, 2.993, 8.253], [5.876, 2.938, 9.092], [7.6, 8.615, 7.637], [5.962, 6.349, 15.982], [5.719, 9.669, 18.609], [6.978, 8.63, 10.558], [5.556, 5.339, 5.202], [1.045, 4.351, 5.863], [4.111, 9.903, 9.866], [8.348, 3.036, 8.203], [1.243, 9.675, 5.477], [7.638, 4.386, 10.236], [7.019, 9.679, 17.478], [0.204, 8.68, 6.253], [5.289, 9.66, 12.223], [6.805, 9.072, 12.176], [1.592, 2.364, 15.476], [2.592, 8.807, 18.862], [4.457, 6.346, 7.322], [8.678, 3.177, 12.601], [2.119, 7.817, 10.407], [7.862, 9.688, 6.422], [9.864, 2.401, 6.166], [10.0, 3.131, 10.41], [4.021, 10.445, 8.362], [7.293, 3.114, 5.754], [2.915, 6.08, 5.229], [0.549, 2.301, 9.525], [3.371, 5.82, 8.385], [4.822, 3.277, 6.673], [7.117, 3.914, 8.783], [9.096, 9.669, 9.675], [1.555, 5.878, 6.119], [9.846, 6.879, 10.976], [3.652, 4.265, 8.802], [3.831, 10.454, 5.242], [1.917, 5.953, 7.7], [3.85, 1.557, 8.452], [6.113, 4.17, 6.201], [1.839, 1.494, 12.031], [9.484, 5.449, 11.635], [2.384, 0.514, 20.244], [1.933, 2.943, 12.774], [1.891, 1.73, 6.095], [5.171, 9.845, 7.381], [1.799, 1.918, 10.465], [8.015, 0.734, 6.911], [0.844, 2.901, 6.599], [2.207, 7.437, 17.974], [9.223, 9.119, 5.744], [2.683, 10.059, 7.527], [0.941, 3.118, 8.213], [0.116, 9.819, 9.161], [8.047, 8.486, 9.307], [2.395, 0.167, 6.04], [2.256, 6.019, 18.854], [10.078, 4.848, 14.84], [8.362, 2.306, 6.732], [1.334, 9.232, 10.063], [4.749, 7.971, 5.323], [0.517, 7.113, 5.861], [4.431, 6.442, 5.708], [0.946, 6.721, 10.581], [0.293, 8.938, 7.86], [0.132, 0.888, 8.885], [5.069, 9.499, 5.782], [1.456, 5.614, 13.124], [1.19, 2.17, 20.685], [6.14, 2.38, 20.569], [3.744, 9.208, 22.978], [4.862, 7.459, 23.267], [6.226, 0.456, 24.739], [10.209, 7.494, 20.948], [3.743, 5.713, 22.979], [4.859, 0.458, 23.264], [3.102, 0.488, 12.174], [3.696, 3.99, 14.504], [7.525, 9.202, 24.368], [3.744, 2.21, 22.977], [2.214, 7.427, 21.078], [8.994, 5.705, 22.979], [6.271, 2.202, 22.781], [8.669, 0.452, 24.79], [3.988, 6.435, 13.731], [1.286, 9.109, 20.622], [2.276, 9.206, 24.372], [1.158, 5.78, 20.645], [3.42, 3.96, 24.791], [7.638, 6.223, 19.182], [7.184, 3.584, 15.29], [8.669, 3.951, 24.789], [4.859, 3.961, 23.265], [8.674, 7.454, 24.796], [7.522, 2.201, 24.365], [7.334, 7.795, 15.328], [8.717, 3.822, 17.624], [5.228, 1.8, 15.562], [2.274, 2.208, 24.367], [6.282, 9.19, 20.661], [0.978, 3.959, 24.741], [8.996, 9.202, 22.978], [9.209, 0.403, 19.366], [4.643, 2.003, 19.178], [10.113, 7.454, 23.27], [10.109, 3.953, 23.266], [1.025, 9.197, 22.788], [7.524, 5.703, 24.368], [10.361, 2.159, 19.188], [3.819, 0.172, 18.795], [3.426, 7.461, 24.798], [8.985, 3.783, 19.675], [9.216, 8.246, 14.846], [6.475, 3.834, 18.885], [10.433, 0.441, 21.178], [6.272, 9.2, 22.784], [6.232, 7.454, 24.741], [3.939, 5.88, 15.632], [8.118, 9.198, 20.105], [6.228, 3.957, 24.739], [2.274, 5.709, 24.371], [5.308, 0.413, 21.083], [1.021, 2.202, 22.783], [1.921, 5.519, 15.804], [9.352, 7.476, 18.943], [6.272, 5.704, 22.783], [7.97, 1.764, 20.184], [1.022, 5.702, 22.785], [10.39, 3.852, 21.192], [4.783, 5.757, 19.212], [3.42, 0.46, 24.789], [8.993, 2.201, 22.975], [6.926, 7.938, 13.331], [0.982, 7.453, 24.746], [0.978, 0.458, 24.74], [8.956, 1.453, 14.679], [6.333, 5.566, 20.586], [5.511, 7.444, 21.104], [10.11, 0.453, 23.266], [7.16, 4.825, 17.04], [7.242, 1.914, 13.99], [7.934, 8.32, 17.559], [3.091, 4.992, 12.57], [0.605, 7.405, 17.5], [4.992, 3.994, 21.135], [2.558, 3.044, 18.001], [0.51, 0.869, 12.733], [0.328, 6.592, 15.155], [9.761, 8.084, 12.01], [0.058, 2.921, 13.975], [9.778, 9.633, 13.326], [5.853, 2.225, 12.936], [3.727, 4.216, 18.864], [3.37, 7.361, 16.862], [7.965, 0.439, 17.78], [6.512, 9.548, 15.937], [4.533, 4.428, 11.687], [3.281, 0.614, 17.014], [1.213, 8.123, 14.663], [3.46, 2.312, 15.764], [8.445, 6.17, 16.277], [2.311, 3.936, 20.532], [10.452, 9.312, 19.08], [4.569, 4.294, 16.892], [7.631, 4.107, 21.114], [7.791, 10.307, 12.712], [10.099, 5.543, 19.31], [3.018, 8.356, 11.655]]}, "structure_after_r2SCAN": {"cell_angstrom": [10.5, 10.5, 30.0], "elements": "Si O O Si O O Si O O O O O O O O O O O Si Si O Si O O O O Si Si O O Si O O Si Si O Si O Si Si O O O O Si Si O O O O O O O Si Si O O O Si Si Si O O Si O O O Si O O O Si O Hf Hf O Hf O O O Hf O O Hf O O O O O O Hf Hf Hf O O O O Hf O Hf Hf O O Hf Hf O O Hf O Hf Hf O Hf O Hf O Hf O O O O O Hf O O Hf O O O Hf O O O O O O O O O O O Hf O Hf U U O U O O O O U O Yb Yb O U O O O O O O U O O O O O O O O", "tags": "11011001011100100110111101100100010001010000011110010010001101101000101011122212211221222112121122221112122112222112111122112212112121122122111211111111111111111111111111111", "positions_angstrom": [[3.886, 9.714, 11.472], [3.26, 6.865, 9.643], [6.627, 9.704, 5.346], [8.888, 3.975, 11.2], [8.87, 7.054, 9.566], [6.718, 4.893, 7.54], [4.509, 2.993, 8.253], [5.883, 2.929, 9.075], [7.6, 8.615, 7.637], [6.042, 6.225, 15.73], [5.87, 9.706, 18.298], [6.933, 8.58, 10.474], [5.556, 5.339, 5.202], [1.045, 4.351, 5.863], [4.106, 9.878, 9.855], [8.348, 3.036, 8.203], [1.243, 9.675, 5.477], [7.638, 4.374, 10.235], [7.15, 9.673, 17.171], [0.204, 8.68, 6.253], [5.293, 9.589, 12.2], [6.801, 8.994, 12.082], [1.591, 2.341, 15.375], [2.752, 8.837, 18.531], [4.457, 6.346, 7.322], [8.653, 3.093, 12.548], [2.094, 7.813, 10.39], [7.862, 9.688, 6.422], [9.864, 2.401, 6.166], [10.023, 3.116, 10.41], [4.021, 10.445, 8.362], [7.293, 3.114, 5.754], [2.915, 6.08, 5.229], [0.547, 2.281, 9.507], [3.371, 5.82, 8.385], [4.822, 3.277, 6.673], [7.117, 3.914, 8.783], [9.087, 9.616, 9.669], [1.555, 5.878, 6.119], [9.829, 6.833, 10.901], [3.652, 4.265, 8.802], [3.831, 10.454, 5.242], [1.917, 5.953, 7.7], [3.85, 1.557, 8.452], [6.113, 4.17, 6.201], [1.877, 1.477, 11.954], [9.5, 5.413, 11.608], [2.549, 0.536, 19.944], [1.917, 2.931, 12.689], [1.891, 1.73, 6.095], [5.171, 9.845, 7.381], [1.836, 1.882, 10.387], [8.015, 0.734, 6.911], [0.844, 2.901, 6.599], [2.371, 7.466, 17.637], [9.223, 9.119, 5.744], [2.683, 10.059, 7.527], [0.941, 3.118, 8.213], [0.099, 9.812, 9.161], [8.036, 8.443, 9.27], [2.395, 0.167, 6.04], [2.442, 6.034, 18.515], [10.173, 4.812, 14.567], [8.362, 2.306, 6.732], [1.336, 9.246, 10.052], [4.749, 7.971, 5.323], [0.517, 7.113, 5.861], [4.431, 6.442, 5.708], [0.907, 6.719, 10.439], [0.293, 8.938, 7.86], [0.082, 0.88, 8.88], [5.069, 9.499, 5.782], [1.566, 5.701, 12.88], [1.375, 2.224, 20.285], [6.33, 2.385, 20.223], [3.934, 9.249, 22.593], [5.051, 7.501, 22.882], [6.416, 0.498, 24.354], [10.388, 7.539, 20.589], [3.932, 5.755, 22.594], [5.049, 0.5, 22.879], [3.152, 0.499, 12.151], [3.684, 3.977, 14.275], [7.715, 9.244, 23.983], [3.934, 2.252, 22.592], [2.373, 7.487, 20.711], [9.184, 5.747, 22.594], [6.46, 2.244, 22.396], [8.859, 0.494, 24.405], [4.122, 6.346, 13.455], [1.443, 9.164, 20.263], [2.466, 9.248, 23.987], [1.336, 5.851, 20.305], [3.61, 4.002, 24.406], [7.832, 6.117, 18.83], [7.287, 3.427, 15.078], [8.859, 3.992, 24.404], [5.048, 4.003, 22.88], [8.864, 7.496, 24.411], [7.711, 2.243, 23.98], [7.369, 7.712, 15.121], [8.894, 3.791, 17.296], [5.255, 1.745, 15.266], [2.463, 2.25, 23.982], [6.472, 9.231, 20.316], [1.167, 4.0, 24.356], [9.185, 9.244, 22.593], [9.392, 0.445, 19.005], [4.803, 2.013, 18.847], [10.303, 7.496, 22.885], [10.299, 3.995, 22.88], [1.214, 9.239, 22.402], [7.714, 5.745, 23.983], [10.503, 2.2, 18.842], [3.976, 0.183, 18.524], [3.615, 7.502, 24.413], [9.189, 3.846, 19.33], [9.245, 8.155, 14.692], [6.604, 3.748, 18.463], [10.608, 0.497, 20.796], [6.462, 9.242, 22.398], [6.422, 7.496, 24.356], [4.023, 5.857, 15.354], [8.292, 9.202, 19.749], [6.417, 3.999, 24.354], [2.463, 5.751, 23.986], [5.468, 0.441, 20.72], [1.21, 2.244, 22.398], [1.994, 5.602, 15.536], [9.516, 7.508, 18.602], [6.461, 5.746, 22.398], [8.116, 1.741, 19.818], [1.212, 5.744, 22.4], [10.567, 3.882, 20.82], [5.004, 5.737, 18.804], [3.609, 0.502, 24.404], [9.183, 2.243, 22.59], [6.939, 7.806, 13.171], [1.172, 7.495, 24.361], [1.168, 0.5, 24.355], [9.024, 1.26, 14.497], [6.474, 5.611, 20.231], [5.701, 7.486, 20.718], [10.299, 0.494, 22.88], [7.282, 4.744, 16.768], [7.27, 1.737, 13.826], [8.002, 8.272, 17.282], [3.151, 4.932, 12.308], [0.75, 7.433, 17.191], [5.167, 4.03, 20.741], [2.573, 2.932, 17.967], [0.544, 0.833, 12.611], [0.397, 6.592, 14.847], [9.749, 8.037, 11.932], [0.053, 2.826, 13.907], [9.879, 9.587, 13.262], [5.955, 2.047, 12.653], [3.85, 4.183, 18.639], [3.513, 7.406, 16.505], [8.145, 0.401, 17.43], [6.622, 9.53, 15.637], [4.577, 4.195, 11.521], [3.378, 0.611, 16.756], [1.186, 8.196, 14.274], [3.486, 2.304, 15.549], [8.528, 6.103, 16.009], [2.5, 4.029, 20.315], [10.601, 9.342, 18.723], [4.506, 4.203, 16.621], [7.755, 4.096, 20.698], [7.816, 10.202, 12.612], [10.28, 5.594, 18.979], [2.983, 8.356, 11.642]]}, "run_times": ["melt and quench of 2 cells with the learned potential PET-MAD, 64 runs (173 atoms): 2,969 to 5,810 s each on 4 vCPUs (AMD EPYC, Intel Xeon).", "r²SCAN relaxation in VASP, 127 runs (173 atoms): 1,730 to 6,597 s each on 16 vCPUs (AMD EPYC, Intel Xeon).", "HSE06 single point in VASP, 4 runs (173 atoms): 1,782 to 3,195 s each on 16 vCPUs (AMD EPYC, Intel Xeon).", "r²SCAN relaxation in VASP, with no result as it passed its time limit: 24,004 s on 16 vCPUs (Intel Xeon)."]}